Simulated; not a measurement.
{"film": "amorphous InGaZnO₄ of low density (5.53 g/cm³)", "defect": "one added H", "method": "Plane-wave PAW DFT in VASP 6.6.1, with the potentials In_d, Ga_d_GW, Zn, O and H, at 450 eV, in a periodic amorphous cell of about 72 metal atoms, made self-consistent at the one k-point (¼, ¼, ¼). Each run begins with a rough one in PBEsol, which in a charged cell gives a BRMIX warning, as it starts from neutral atoms. Every run is a single point at a structure that r²SCAN relaxed in our DFT code, in a cell that a learned potential had quenched. A defect's structure is a minimum from a search about one site. It needn't be the lowest there, nor its charge the stable one. The cell has one defect for about 100 O, and a uniform background cancels any charge. Its O are matched to the perfect film's by the least movement, which also names any vacant site, and a distance from the defect is from the nearest of that site and its H. r²SCAN and LAK are meta-GGAs, and HSE06 is a screened hybrid. A quadrupole coupling, as NMR sees it, is C_Q = eQV_zz/h, where V_zz is the largest principal value in size of the electric field gradient at the nucleus, with the atoms at rest and no spin. η is that tensor's asymmetry, from 0 to 1, and near 1 the sign of C_Q means little. Q is 2.85783 for ²H, −25.58 for ¹⁷O, 772 for ¹¹⁵In, 107 for ⁷¹Ga and 122 for ⁶⁷Zn, in mb (Pyykkö, Mol. Phys. 116, 1328, 2018), the last good to 8%. The cores are frozen, so their polarisation is left out. The atoms described are any H, any hydroxyl's O, the nearest metal to any H on metal and, where electrons are trapped, the nearby metal or pair of metals whose spheres gain most s electrons in r²SCAN. Beside an H, those must also match the metals that hold the electrons in our DFT code. If that leaves no O or no metal, the most changed one is added, which is that within 4 Å whose 1s level the defect moves most, up or down. In, Ga and Zn count as bonded to O within 2.65, 2.35 and 2.5 Å, and to H within 2.45, 2.2 and 2.25, and H to O within 1.3.", "film's_making": "The film is modelled by 8 cubic, periodic and stoichiometric cells of 168 atoms, with no surface and no hydrogen of their own. A learned potential cooled each from a melt, at 10 K/ps from 1,900 to 700 K, in a swollen box that it then released, which left it less dense, with wider voids. r²SCAN relaxed the cells to zero pressure, though a cube keeps a shear stress of about 1 GPa, and aged them: it put a vacancy (neutral, and +2) or a proton at each O, or a hydride beside each metal atom, relaxed, undid that and relaxed again, and kept any form that was over 0.04 eV lower with no O–O or metal–metal bond. A wider search can still find lower ones. A sputtered or ALD film isn't made so, and its structure may differ.", "known_errors": "Against PySCF's r²SCAN with all electrons in 11 small molecules, the gradients at In, Ga and Zn were on average 10 to 12% too small with the usual potentials, and 2 to 4% with semicore ones, which free the next s and p shells. With either they were about 4% too small at O, and 3% too large at H. In four cells of amorphous InGaZnO₄, semicore potentials raised In's by 10%, Ga's by 9% and Zn's by 4%. No value here is corrected for that. In five defects' cells with the usual potentials, a cutoff of 600 eV or four k-points moved an element's in r²SCAN by under 1% on average. No larger cell was tried, and no second code has repeated a film.", "lab_check": "Against seven measured couplings of Zn, Ga and O in crystalline oxides and hydroxides, r²SCAN's median miss was 20%, which misses our bar of 15%, LAK's 20% and HSE06's 18%. r²SCAN's were 20 to 26% too small at three Ga, 43% at the one Zn, and up to 17% too large at three O. With semicore potentials, which we tried afterwards, its median miss was 18%. We found none at In or H, or in a film.", "series": "Quadrupole couplings: added H atoms in amorphous InGaZnO₄ of low density (5.53 g/cm³)", "cell": {"name": "cell 1, site 111", "atoms_with_no_defect": "In24 Ga24 Zn24 O96", "side_Å": 13.11, "film's_density_g/cm³": 5.53}, "charge": "+1", "hydrogen_is": "a hydroxyl", "atoms_within_4_Å_of_the_defect_or_described_below,_by_their_numbers_in_this_cell,_xyz_in_Å": "H 168: 0.00 0.00 0.00; O 111: 0.76 -0.27 -0.56; O 94: -1.43 1.08 0.69; Ga 35: 1.47 -1.91 0.00; O 140: 0.54 -2.02 1.60; In 12: 0.23 -0.09 -2.71; Ga 40: -0.39 2.58 1.04; O 115: 1.43 2.24 0.90; Zn 54: -2.19 1.53 -1.08; O 95: -1.82 -0.03 -2.26; Ga 29: 2.11 1.84 -0.79; O 123: 1.04 1.80 -2.27; Ga 24: -2.65 0.33 1.90; O 135: 0.69 -3.23 -1.02; O 128: 2.69 -0.31 2.23; O 126: 2.02 -1.44 -2.80; Ga 41: 1.63 -1.52 3.02; O 164: -3.57 -0.84 0.82; O 109: -0.65 3.72 -0.39; O 155: 3.27 -1.95 -0.02; O 105: 3.67 0.78 -0.82; Ga 39: -0.58 -3.46 1.93", "nuclei": [{"nucleus": "²H of atom 168", "is": "a hydroxyl's H", "neighbours_(and_how_many_O_each_metal_has)": "nearest O at 0.980 and 1.93 Å; its O has Ga at 1.87 Å (4 O), In at 2.22 Å (6 O)", "C_Q_MHz": {"r²SCAN": 0.247, "LAK": 0.246, "HSE06": 0.248}, "η": {"r²SCAN": 0.06, "LAK": 0.06, "HSE06": 0.06}}, {"nucleus": "¹⁷O of atom 111", "is": "a hydroxyl's O", "neighbours_(and_how_many_O_each_metal_has)": "Ga at 1.87 Å (4 O), In at 2.22 Å (6 O); H at 0.980 Å", "from_the_defect_Å": 0.98, "in_the_perfect_film": "Ga at 1.81 Å (4 O), Ga at 1.90 Å (4 O), In at 2.14 Å (6 O)", "moved_from_there_Å": 0.2, "in_the_perfect_film_in_r²SCAN": {"C_Q_MHz": 4.49, "η": 0.43}, "C_Q_MHz": {"r²SCAN": -5.82, "LAK": -6.0, "HSE06": -5.85}, "η": {"r²SCAN": 0.63, "LAK": 0.56, "HSE06": 0.67}}, {"nucleus": "⁷¹Ga of atom 35", "is": "the most changed metal within 4 Å", "neighbours": "O at 1.80, 1.83, 1.86 and 1.87 Å; nearest metal Zn at 2.92 Å", "from_the_defect_Å": 2.41, "in_the_perfect_film": "O at 1.81, 1.83, 1.85 and 1.86 Å; nearest metal Zn at 2.85 Å", "moved_from_there_Å": 0.04, "in_the_perfect_film_in_r²SCAN": {"C_Q_MHz": 12.6, "η": 0.4}, "C_Q_MHz": {"r²SCAN": -16.4, "LAK": -16.5, "HSE06": -17.2}, "η": {"r²SCAN": 0.86, "LAK": 0.87, "HSE06": 0.84}}], "other_atoms_within_4_Å": {"columns": "the atom (and its neighbours), its distance from the defect in Å, C_Q in MHz in the perfect film in r²SCAN, the same here in r²SCAN, LAK and HSE06, and η here in r²SCAN", "rows": ["O 94 (Ga2Zn) 1.92 5.57 -3.89 -3.66 -4.03 0.94", "O 140 (Ga3) 2.64 4.99 4.72 4.36 4.92 0.19", "In 12 (6 O) 2.72 -158 134 134 143 0.93", "Ga 40 (4 O) 2.81 12.7 -11.8 -11.8 -12.4 0.69", "O 115 (InGa2) 2.81 4.22 3.86 3.58 4.02 0.65", "Zn 54 (4 O) 2.88 -15.7 -11.6 -11.9 -12.1 0.50", "O 95 (In2Zn2) 2.90 -3.99 -4.13 -3.85 -4.40 0.29", "Ga 29 (4 O) 2.90 14.0 23.5 23.8 24.3 0.44", "O 123 (InGaZn) 3.08 4.62 5.10 4.71 5.33 0.46", "Ga 24 (4 O) 3.27 12.4 -11.2 -11.2 -11.7 0.77", "O 135 (Ga2Zn) 3.46 4.78 4.94 4.57 5.16 0.34", "O 128 (In2Ga) 3.51 4.54 4.56 4.20 4.79 0.61", "O 126 (InGaZn2) 3.74 -1.01 1.13 1.11 1.19 0.37", "Ga 41 (4 O) 3.75 -10.6 -10.8 -10.8 -11.2 0.69", "O 164 (InGaZn) 3.76 4.56 4.50 4.19 4.72 0.08", "O 109 (Ga2Zn) 3.80 4.97 4.88 4.53 5.08 0.55", "O 155 (InGaZn) 3.81 -3.86 -4.54 -4.35 -4.72 0.69", "O 105 (InGaZn, was In2GaZn) 3.84 2.92 3.83 3.49 4.06 0.34", "Ga 39 (4 O) 4.00 12.8 12.9 12.9 13.3 0.73"]}, "run_times": ["r²SCAN ground state, with core levels and field gradients, in VASP, 2 runs (168 to 169 atoms): 634 to 1,008 s each on 16 vCPUs (AMD EPYC).", "LAK ground state, with core levels and field gradients, in VASP (169 atoms): 1,397 s on 16 vCPUs (AMD EPYC).", "HSE06 ground state, with core levels and field gradients, in VASP (169 atoms): 3,573 s on 16 vCPUs (Intel Xeon)."]}